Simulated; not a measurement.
{"material": "amorphous GaLaO₃ on monolayer WSe₂", "family": "amorphous insulators on monolayer channels", "design": {"channel": "WSe2", "host": "Ga", "guest": "La", "share": 0.5, "nitrogen": 0}, "what": "one periodic stack of amorphous GaLaO₃ and monolayer WSe₂, with two interfaces", "formula": "Ga25La25W12H8O79Se24", "method": "A stack is periodic, with one perfect trigonal prismatic sheet of 12 formula units between the two faces of a film of the insulator. The film was melted and quenched alone by the learned potential PET-MAD, with every mass set to 25 u, and four hydrogens on each face, which extra anions balance (two H₂O in an oxide). Restraints kept it within 21 Å, the anions apart, and each hydrogen on an anion near its face. That potential, with D3's dispersion, laid the sheet on the film and set the stack's height. Then r²SCAN+rVV10 relaxed its atoms for up to about eight steps at Γ, and r²SCAN at one other k-point lined up the sheet and the film's middle by the potentials at their atoms. The insulator's edges are medians over 6 cells of the glass alone, which PET-MAD quenched and r²SCAN relaxed. They are from PBE0 with 1/ε∞ of exact exchange, in one snapshot of PET-MAD's zero-point and 300 K vibrations. The sheet is cut from the 2H crystal, as r²SCAN+rVV10 relaxes that. Its edges are the free sheet's in HSE06, each moved as spin–orbit coupling moves r²SCAN's. The code is our DFT code, but for the crystal, the spin–orbit shifts and the glass's ε∞, which are VASP's.", "check_against_measurements": {"summary": "This method failed its check, against 20 barriers for holes by photoemission on MoS₂ and WS₂ of one or more layers. A change of insulator was 1.31 eV off (root mean square), where 0.5 was allowed and predicting no change gives 1.28. The values were 1.0 eV off, and the worst, one each of TiO₂ and ZnO, 2.5 eV. Three changes of channel on silica were 0.95 eV off, against 0.57. Six conduction edges by internal photoemission were from 0.4 eV too low to 1.4 eV too high. These figures are from before hydrogen was tethered to the anions in the melt. The channel's gap, which the barrier for electrons subtracts, is unchecked, as are the density, the permittivity and the bonds.", "properties": {}}, "caveats": ["The barriers rest on the dipoles of the film's faces, which the potential and the assumed amount of hydrogen set, and the standard errors leave that out. The potential feels no long-range field, and nothing keeps a film unpolarised. So a stack's barriers are for the film's middle, between faces whose own can differ by 2 eV. An insulator that is grown on a sheet may meet it quite differently, and its screening of the sheet's gap isn't included.", "A stack has a gap if r²SCAN gives it over 0.3 eV at its one k-point. The others are averaged in, and the mean is unsound if they are the majority.", "By our own rule, a cell is partly crystallised if its cations' strongest Bragg peak is over half a perfect crystal's. Glassy ones have 0.15 to 0.4 of it, and some lie between.", "The hybrid's gaps of these glasses can miss those of real films by about 2 eV either way. Silica's is 9.9 eV against a measured 8.9 (Afanas'ev and Stesmans, 2000).", "The quick quench leaves defects in some films, such as molecules of water, or silicon with under four anions."], "this_stack": {"electron_barrier_ev": 2.047, "hole_barrier_ev": 1.467, "r2scan_gap_at_one_k_point_ev": 2.029}, "mean_of_all_stacks": {"electron_barrier_ev": 1.962, "hole_barrier_ev": 1.552, "percent_with_a_gap": 100.0}, "partly_crystallised": false, "strongest_bragg_peak_of_the_cations": 0.211, "closest_pair_across_without_hydrogen": {"atoms": "Se–O", "angstrom": 2.89}, "hydrogens_on_no_anion": 0, "oxygens_with_two_or_more_hydrogens": 1, "quench_ps": 14.7, "structure_from_learned_potential": {"lattice_angstrom": [[11.424, 0.0, 0.0], [-5.712, 9.894, 0.0], [0.0, 0.0, 25.726]], "sites_fractional": [["W", 0.1488, 0.6719, 0.0574], ["Se", 0.815, 0.3386, 0.9914], ["Se", 0.8153, 0.3387, 0.1212], ["W", 0.317, 0.0076, 0.0581], ["Se", 0.9827, 0.671, 0.9928], ["Se", 0.981, 0.671, 0.1218], ["W", 0.1497, 0.1735, 0.0562], ["Se", 0.8158, 0.8372, 0.9913], ["Se", 0.8112, 0.8355, 0.1195], ["W", 0.3154, 0.506, 0.0556], ["Se", 0.9827, 0.1734, 0.9916], ["Se", 0.9816, 0.1721, 0.1195], ["W", 0.4835, 0.8398, 0.0556], ["Se", 0.1484, 0.5068, 0.9916], ["Se", 0.1496, 0.5047, 0.1212], ["W", 0.4824, 0.339, 0.056], ["Se", 0.1499, 0.0056, 0.9942], ["Se", 0.1474, 0.0061, 0.1216], ["W", 0.6472, 0.6701, 0.0548], ["Se", 0.3157, 0.3391, 0.9912], ["Se", 0.3158, 0.3399, 0.1203], ["W", 0.8152, 0.0045, 0.0551], ["Se", 0.4813, 0.6725, 0.9903], ["Se", 0.4827, 0.6729, 0.1196], ["W", 0.6494, 0.1727, 0.0563], ["Se", 0.315, 0.8413, 0.9937], ["Se", 0.3177, 0.8393, 0.1218], ["W", 0.8147, 0.5045, 0.0563], ["Se", 0.4815, 0.1709, 0.9921], ["Se", 0.4843, 0.175, 0.1218], ["W", 0.9811, 0.8373, 0.057], ["Se", 0.649, 0.5037, 0.9906], ["Se", 0.6482, 0.5059, 0.1202], ["W", 0.982, 0.3403, 0.056], ["Se", 0.6494, 0.0065, 0.9906], ["Se", 0.6504, 0.005, 0.1198], ["La", 0.8117, 0.2315, 0.8011], ["O", 0.2055, 0.6544, 0.7548], ["O", 0.168, 0.0009, 0.259], ["Ga", 0.158, 0.6294, 0.3981], ["O", 0.9791, 0.6872, 0.4587], ["La", 0.8125, 0.5008, 0.4127], ["O", 0.7134, 0.7549, 0.275], ["O", 0.2576, 0.6045, 0.3465], ["La", 0.9351, 0.9254, 0.7416], ["O", 0.5185, 0.3626, 0.7735], ["La", 0.1115, 0.6518, 0.5259], ["O", 0.0459, 0.6711, 0.3595], ["O", 0.9847, 0.9699, 0.3295], ["Ga", 0.063, 0.0253, 0.6229], ["Ga", 0.9042, 0.1869, 0.6818], ["O", 0.2704, 0.7137, 0.8907], ["O", 0.4318, 0.1481, 0.5479], ["O", 0.4985, 0.5283, 0.3232], ["O", 0.0252, 0.7738, 0.7515], ["La", 0.1402, 0.8539, 0.8881], ["O", 0.3389, 0.9562, 0.7171], ["Ga", 0.1636, 0.3782, 0.4634], ["O", 0.2555, 0.3947, 0.3982], ["Ga", 0.3837, 0.9886, 0.5103], ["O", 0.719, 0.4809, 0.3226], ["La", 0.0956, 0.3615, 0.3237], ["La", 0.4197, 0.0441, 0.6352], ["Ga", 0.3465, 0.7541, 0.3046], ["Ga", 0.4293, 0.5356, 0.5338], ["O", 0.7202, 0.1775, 0.5573], ["O", 0.1898, 0.6332, 0.6143], ["Ga", 0.4456, 0.8858, 0.4087], ["O", 0.793, 0.0192, 0.4819], ["O", 0.2868, 0.4215, 0.7073], ["Ga", 0.9089, 0.6912, 0.6186], ["O", 0.5968, 0.0865, 0.2361], ["Ga", 0.9064, 0.2944, 0.4179], ["Ga", 0.6963, 0.1049, 0.4916], ["O", 0.9642, 0.9463, 0.4546], ["O", 0.5695, 0.5451, 0.6883], ["O", 0.9619, 0.3115, 0.6296], ["O", 0.4791, 0.7622, 0.2638], ["O", 0.2615, 0.9078, 0.8173], ["La", 0.4884, 0.596, 0.4126], ["O", 0.012, 0.7598, 0.5616], ["La", 0.3784, 0.1305, 0.7878], ["O", 0.3569, 0.8648, 0.5619], ["O", 0.4903, 0.3652, 0.4018], ["La", 0.3755, 0.3546, 0.6433], ["La", 0.8039, 0.9574, 0.3879], ["Ga", 0.7677, 0.6623, 0.3185], ["O", 0.518, 0.0064, 0.4653], ["Ga", 0.9057, 0.6316, 0.7971], ["Ga", 0.2718, 0.1617, 0.5281], ["Ga", 0.988, 0.0962, 0.4924], ["Ga", 0.167, 0.3049, 0.7545], ["O", 0.2957, 0.5338, 0.4936], ["O", 0.0124, 0.271, 0.5103], ["O", 0.8961, 0.565, 0.664], ["O", 0.0646, 0.4724, 0.4378], ["O", 0.6363, 0.2872, 0.8664], ["O", 0.4655, 0.5073, 0.213], ["O", 0.5009, 0.2379, 0.294], ["O", 0.9892, 0.199, 0.4047], ["O", 0.0052, 0.6433, 0.8544], ["Ga", 0.2042, 0.8144, 0.7556], ["Ga", 0.3054, 0.2638, 0.4098], ["O", 0.9873, 0.3062, 0.8602], ["O", 0.9253, 0.7182, 0.2736], ["La", 0.655, 0.7447, 0.6417], ["O", 0.5801, 0.6514, 0.4969], ["La", 0.3848, 0.0244, 0.261], ["O", 0.2501, 0.1133, 0.3705], ["O", 0.9252, 0.9806, 0.2173], ["Ga", 0.0542, 0.6694, 0.288], ["Ga", 0.5274, 0.383, 0.3306], ["La", 0.0721, 0.1575, 0.8606], ["O", 0.9093, 0.2241, 0.2473], ["O", 0.9813, 0.923, 0.8708], ["O", 0.9943, 0.0948, 0.6729], ["O", 0.2701, 0.7789, 0.4378], ["O", 0.2455, 0.1028, 0.6372], ["O", 0.7409, 0.1258, 0.7121], ["O", 0.2794, 0.1273, 0.8747], ["O", 0.0844, 0.0826, 0.5541], ["O", 0.8419, 0.0242, 0.8146], ["O", 0.8886, 0.3652, 0.356], ["O", 0.2087, 0.2262, 0.4723], ["La", 0.1362, 0.5316, 0.8376], ["La", 0.0671, 0.5179, 0.6844], ["O", 0.5568, 0.8185, 0.3978], ["O", 0.5427, 0.7529, 0.8136], ["O", 0.1984, 0.2703, 0.2847], ["O", 0.244, 0.0045, 0.4842], ["La", 0.6896, 0.432, 0.7098], ["O", 0.9922, 0.4952, 0.262], ["O", 0.9107, 0.4589, 0.5491], ["Ga", 0.1627, 0.1126, 0.311], ["O", 0.8651, 0.4614, 0.7705], ["La", 0.7421, 0.2773, 0.2861], ["O", 0.3978, 0.9137, 0.3426], ["O", 0.1426, 0.1374, 0.774], ["O", 0.495, 0.8479, 0.6553], ["O", 0.707, 0.4993, 0.4854], ["La", 0.5602, 0.9164, 0.7468], ["O", 0.435, 0.6139, 0.5977], ["O", 0.763, 0.7029, 0.3876], ["O", 0.3931, 0.3605, 0.5522], ["O", 0.7675, 0.6732, 0.8005], ["Ga", 0.9089, 0.3013, 0.5617], ["O", 0.2239, 0.7697, 0.2618], ["O", 0.9281, 0.8527, 0.6463], ["La", 0.4772, 0.5441, 0.7728], ["O", 0.5696, 0.0997, 0.7974], ["Ga", 0.5282, 0.6317, 0.2647], ["O", 0.7583, 0.2642, 0.453], ["La", 0.7107, 0.9714, 0.2495], ["La", 0.8179, 0.7288, 0.5047], ["O", 0.5438, 0.2822, 0.6476], ["O", 0.0087, 0.3076, 0.7387], ["La", 0.6645, 0.3732, 0.5543], ["O", 0.7476, 0.0707, 0.3257], ["O", 0.7336, 0.6131, 0.5898], ["O", 0.2515, 0.4057, 0.8148], ["La", 0.1081, 0.891, 0.4121], ["Ga", 0.3707, 0.736, 0.6076], ["Ga", 0.9804, 0.8958, 0.2636], ["La", 0.7448, 0.8224, 0.8569], ["O", 0.711, 0.8408, 0.7196], ["H", 0.9502, 0.2608, 0.214], ["H", 0.0233, 0.5043, 0.2265], ["H", 0.9998, 0.0721, 0.2147], ["H", 0.3969, 0.4238, 0.2285], ["H", 0.3629, 0.7658, 0.8791], ["H", 0.5979, 0.2026, 0.8443], ["H", 0.6293, 0.3514, 0.8437], ["H", 0.3474, 0.1807, 0.9001]]}, "structure_after_r2scan": {"lattice_angstrom": [[11.424, 0.0, 0.0], [-5.712, 9.894, 0.0], [0.0, 0.0, 25.726]], "sites_fractional": [["W", 0.1151, 0.6648, 0.0588], ["Se", 0.781, 0.3307, 0.9926], ["Se", 0.7825, 0.3316, 0.1234], ["W", 0.2828, 0.9996, 0.06], ["Se", 0.9485, 0.664, 0.9934], ["Se", 0.9475, 0.6641, 0.1235], ["W", 0.1155, 0.1651, 0.0577], ["Se", 0.781, 0.8288, 0.9923], ["Se", 0.7778, 0.8279, 0.1215], ["W", 0.2818, 0.4983, 0.0578], ["Se", 0.9489, 0.1652, 0.9922], ["Se", 0.9474, 0.1643, 0.1211], ["W", 0.4499, 0.8309, 0.0577], ["Se", 0.1149, 0.4994, 0.9929], ["Se", 0.1149, 0.4972, 0.1231], ["W", 0.4482, 0.3312, 0.0585], ["Se", 0.1162, 0.998, 0.9945], ["Se", 0.114, 0.9982, 0.1234], ["W", 0.6125, 0.6619, 0.0571], ["Se", 0.2824, 0.3318, 0.9927], ["Se", 0.2807, 0.3311, 0.123], ["W", 0.7813, 0.9965, 0.0566], ["Se", 0.4473, 0.6641, 0.992], ["Se", 0.4484, 0.6645, 0.1227], ["W", 0.6162, 0.1646, 0.0585], ["Se", 0.2829, 0.8342, 0.9956], ["Se", 0.2839, 0.8313, 0.124], ["W", 0.7813, 0.4971, 0.0579], ["Se", 0.4486, 0.1638, 0.9944], ["Se", 0.4506, 0.1664, 0.1244], ["W", 0.9479, 0.8305, 0.0583], ["Se", 0.6141, 0.4954, 0.9926], ["Se", 0.6151, 0.4981, 0.1231], ["W", 0.9482, 0.3321, 0.0573], ["Se", 0.6149, 0.9985, 0.9923], ["Se", 0.6167, 0.9965, 0.1223], ["La", 0.8276, 0.2323, 0.799], ["O", 0.219, 0.6564, 0.7545], ["O", 0.1725, 0.005, 0.2561], ["Ga", 0.167, 0.6318, 0.3976], ["O", 0.99, 0.6924, 0.458], ["La", 0.8228, 0.5065, 0.4112], ["O", 0.7136, 0.7482, 0.2682], ["O", 0.2642, 0.606, 0.3454], ["La", 0.9481, 0.9272, 0.7387], ["O", 0.5202, 0.3592, 0.7685], ["La", 0.123, 0.6541, 0.5254], ["O", 0.0551, 0.6747, 0.3592], ["O", 0.9828, 0.9804, 0.3233], ["Ga", 0.0783, 0.0287, 0.622], ["Ga", 0.9163, 0.1886, 0.6806], ["O", 0.2738, 0.7018, 0.8989], ["O", 0.4441, 0.1508, 0.5477], ["O", 0.5103, 0.5328, 0.3217], ["O", 0.0437, 0.7823, 0.7537], ["La", 0.1462, 0.852, 0.8876], ["O", 0.3584, 0.9618, 0.7194], ["Ga", 0.176, 0.3828, 0.463], ["O", 0.2647, 0.398, 0.3971], ["Ga", 0.3956, 0.9917, 0.5101], ["O", 0.7279, 0.4854, 0.3222], ["La", 0.1027, 0.3641, 0.3241], ["La", 0.4365, 0.0485, 0.6351], ["Ga", 0.351, 0.7561, 0.304], ["Ga", 0.4438, 0.5408, 0.5333], ["O", 0.7311, 0.1783, 0.5579], ["O", 0.2015, 0.6331, 0.6135], ["Ga", 0.4551, 0.8872, 0.4087], ["O", 0.8069, 0.0233, 0.4831], ["O", 0.2946, 0.4218, 0.7042], ["Ga", 0.9217, 0.6934, 0.618], ["O", 0.6021, 0.0885, 0.236], ["Ga", 0.9171, 0.2995, 0.4196], ["Ga", 0.7071, 0.1069, 0.492], ["O", 0.9778, 0.9514, 0.4534], ["O", 0.581, 0.5477, 0.6859], ["O", 0.9717, 0.3145, 0.629], ["O", 0.4841, 0.7656, 0.2632], ["O", 0.2806, 0.9032, 0.8203], ["La", 0.5002, 0.5986, 0.4128], ["O", 0.0267, 0.7655, 0.5615], ["La", 0.3923, 0.1325, 0.7909], ["O", 0.3676, 0.8672, 0.5615], ["O", 0.4962, 0.3652, 0.4007], ["La", 0.3899, 0.3556, 0.6418], ["La", 0.8134, 0.961, 0.3893], ["Ga", 0.7694, 0.665, 0.316], ["O", 0.5295, 0.0076, 0.4651], ["Ga", 0.9203, 0.6323, 0.7955], ["Ga", 0.2869, 0.1671, 0.5263], ["Ga", 0.0037, 0.1019, 0.4921], ["Ga", 0.1797, 0.3041, 0.7523], ["O", 0.3105, 0.5378, 0.4923], ["O", 0.025, 0.2763, 0.5099], ["O", 0.9117, 0.5718, 0.665], ["O", 0.0754, 0.4765, 0.438], ["O", 0.5892, 0.2681, 0.871], ["O", 0.4357, 0.5007, 0.2135], ["O", 0.5122, 0.2432, 0.2932], ["O", 0.9977, 0.2028, 0.4041], ["O", 0.0146, 0.6422, 0.8543], ["Ga", 0.2216, 0.8183, 0.7569], ["Ga", 0.3109, 0.2642, 0.4075], ["O", 0.0004, 0.3095, 0.8609], ["O", 0.9321, 0.7236, 0.2734], ["La", 0.667, 0.7486, 0.64], ["O", 0.5938, 0.6599, 0.4967], ["La", 0.3906, 0.0293, 0.2642], ["O", 0.2522, 0.1145, 0.3668], ["O", 0.9259, 0.9798, 0.2122], ["Ga", 0.0587, 0.6721, 0.2878], ["Ga", 0.536, 0.3864, 0.3302], ["La", 0.0808, 0.1562, 0.8588], ["O", 0.9173, 0.2245, 0.2489], ["O", 0.9874, 0.9198, 0.8729], ["O", 0.009, 0.0989, 0.6717], ["O", 0.2788, 0.7809, 0.4375], ["O", 0.2596, 0.1041, 0.6376], ["O", 0.7528, 0.1264, 0.7112], ["O", 0.2812, 0.123, 0.8772], ["O", 0.1001, 0.088, 0.5535], ["O", 0.8575, 0.0285, 0.8131], ["O", 0.8963, 0.3679, 0.3572], ["O", 0.2182, 0.2285, 0.4711], ["La", 0.1513, 0.5332, 0.8374], ["La", 0.0798, 0.5193, 0.6842], ["O", 0.5655, 0.8195, 0.3965], ["O", 0.5507, 0.7528, 0.8122], ["O", 0.21, 0.2791, 0.2824], ["O", 0.2596, 0.0114, 0.4821], ["La", 0.7022, 0.4356, 0.7091], ["O", 0.9959, 0.4977, 0.2618], ["O", 0.9206, 0.4619, 0.5486], ["Ga", 0.1642, 0.1169, 0.3076], ["O", 0.8783, 0.4613, 0.77], ["La", 0.7498, 0.2793, 0.2874], ["O", 0.4028, 0.9145, 0.3432], ["O", 0.1537, 0.1366, 0.7732], ["O", 0.5061, 0.8525, 0.6545], ["O", 0.7167, 0.5056, 0.4833], ["La", 0.5699, 0.92, 0.7464], ["O", 0.4474, 0.6178, 0.597], ["O", 0.7719, 0.7118, 0.3849], ["O", 0.4085, 0.3647, 0.5501], ["O", 0.7779, 0.6676, 0.7973], ["Ga", 0.9194, 0.3044, 0.5611], ["O", 0.2285, 0.7737, 0.2617], ["O", 0.9396, 0.8562, 0.6449], ["La", 0.4859, 0.5457, 0.7689], ["O", 0.5903, 0.1093, 0.7989], ["Ga", 0.5262, 0.6297, 0.2628], ["O", 0.7678, 0.2675, 0.4543], ["La", 0.7149, 0.9718, 0.2522], ["La", 0.8323, 0.7344, 0.5045], ["O", 0.5616, 0.2859, 0.6455], ["O", 0.0205, 0.3066, 0.7382], ["La", 0.6745, 0.3755, 0.5524], ["O", 0.7493, 0.0723, 0.3271], ["O", 0.7463, 0.6152, 0.5891], ["O", 0.2628, 0.407, 0.8124], ["La", 0.1214, 0.8942, 0.4117], ["Ga", 0.3824, 0.7392, 0.6068], ["Ga", 0.9843, 0.8989, 0.2597], ["La", 0.7547, 0.8196, 0.8519], ["O", 0.7201, 0.8396, 0.7193], ["H", 0.9602, 0.264, 0.2162], ["H", 0.0296, 0.5067, 0.2267], ["H", 0.9929, 0.0751, 0.2148], ["H", 0.3729, 0.4184, 0.232], ["H", 0.3653, 0.76, 0.8867], ["H", 0.599, 0.2024, 0.8472], ["H", 0.6201, 0.3484, 0.8496], ["H", 0.3643, 0.1784, 0.896]]}, "definitions": "The barrier for holes is the channel's valence edge less the insulator's, and that for electrons is the insulator's conduction edge less the channel's. By our own rule, the glass's valence edge passes over one filled level for every 20 anions, which in oxides usually puts it 0.2 to 0.7 eV under the highest, and with nitrogen can put it further. Its conduction edge passes over up to as many empty levels that are spread over fewer than ten atoms.", "run_times": ["r²SCAN and HSE06 on the channel in our DFT code, 2 runs (3 to 12 atoms): 24 to 45 s each on 16 vCPUs (AMD EPYC, Intel Xeon).", "melt, quench and vibrations of the glass with PET-MAD, 6 runs (105 atoms): 1,977 to 2,139 s each on 4 vCPUs (AMD EPYC).", "r²SCAN relaxation of the glass in our DFT code, 6 runs (105 atoms): 121 to 1,697 s each on 16 vCPUs (AMD EPYC).", "levels of the glass in our DFT code, once with HSE06 and twice with dielectric-dependent PBE0, 6 runs (105 atoms): 342 to 593 s each on 16 vCPUs (AMD EPYC, Intel Xeon).", "melt and quench of the film with PET-MAD, 16 runs (137 atoms): 2,317 to 4,117 s each on 4 vCPUs (AMD EPYC).", "relaxation of the sheet on the film with PET-MAD and D3, 16 runs (173 atoms): 213 to 679 s each on 4 vCPUs (AMD EPYC, Intel Xeon).", "r²SCAN+rVV10 relaxation of the stack in our DFT code, 16 runs (173 atoms): 102 to 231 s each on 16 vCPUs (AMD EPYC, Intel Xeon)."]}